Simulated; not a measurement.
{"series": "P atoms through openings in monolayer 1H-WSe₂", "what_changes": "the opening", "about": "These values are gathered from the members' own records, and the series may have further members that aren't given here. A pair of members is compared in the methods that have both. The methods disagree on it if two put it in opposite orders, each by more than any stated margin, and it's otherwise too close to tell if one is within that margin. Signs are counted likewise. A percentage is null where the mean size is within the margin. Agreement between methods doesn't show that they're right.", "quantities": [{"quantity": "the barrier for one neutral atom to pass through, from where it lands on the upper face (0 where it falls into the opening; a low one can hide a deep trap, as it leaves out the energy to get away), in eV", "methods_and_checks": ["Plane-wave PAW DFT in VASP 6.6.1, on a neutral, free-standing sheet. r²SCAN+rVV10 (in TaS₂ and NbS₂, rev-vdW-DF2) relaxed the minima and paths, which the learned potential PET-MAD-S 1.6 proposed, and the other functionals are single points at its structures. Energies are static, with no zero-point terms. This kind missed its only measured barrier: r²SCAN+rVV10 gives 4.2 eV for H through flat graphene, four times the 1.0 eV that one lab infers for it (Sun et al., arXiv:1912.09220), perhaps of another process. H's binding to graphene is within 3% of a value inferred from its lifetime on graphite, and Si's bond in graphene's vacancy within 4% of its imaged length. Six of seven observed sites or moments are right. The exception is H on h-BN, which is seen on B in a thin film, and here rests unbonded. Nothing is checked for the chalcogenides, or for a barrier at a defect. The search can miss a lower path or minimum. Two random cases that were searched again, harder and from another seed, gave the same within 1 meV, which is too few to say how often. The cell's size is still untested for atoms. The other functionals are at the main one's lattice constant, so part of their spread is strain. In graphene and h-BN, RPBE gains about 0.8 eV for each Å by which the sheet's bonds lengthen in all, which can be most of a low barrier, and rev-vdW-DF2 a third of that. "], "members": [{"member": "no defect", "note": "A trap lies on the path, out of which the atom has to climb about 4.1 eV in r²SCAN+rVV10, more than the barrier from above. In r²SCAN+rVV10 the top lies 1.7 eV over the free atom, so a landed atom leaves the sheet more easily than it passes, unless leaving has as high a barrier, which wasn't calculated.", "r²SCAN+rVV10": 2.04, "HSE06+D3(BJ)": 2.03, "rev-vdW-DF2": 1.93, "RPBE+D3(0)": 1.91}, {"member": "one Se vacancy in the upper face", "note": "In r²SCAN+rVV10 the top lies 0.9 eV over the free atom, so a landed atom leaves the sheet more easily than it passes, unless leaving has as high a barrier, which wasn't calculated. The top isn't a saddle, but the lowest point nearby at which the states of 1 and 3 μB cross in r²SCAN+rVV10, so this path changes its total spin there, and no rate is given. Only those two were calculated there. Each functional's energy is the mean of the two, with the weights at which r²SCAN+rVV10's forces cancel, and the top's moments, gaps and charge are those of the state of 3 μB.", "r²SCAN+rVV10": 5.79, "HSE06+D3(BJ)": 5.99, "rev-vdW-DF2": 5.58, "RPBE+D3(0)": 5.55}, {"member": "two Se vacancies, one in each face and as close as they can be", "note": "In r²SCAN+rVV10 the top lies 3.4 eV under the free atom, so the barrier and any rate are only those of moving between two bound sites, and not of getting free. From above the atom first stopped at a height of 1.7 Å, but a way with no hump of over 0.1 eV leads on from there to a minimum that is 0.28 eV lower, in r²SCAN+rVV10 on the quicker settings. So that minimum is taken as the landing. In r²SCAN+rVV10 the opening holds the atom 4.2 eV more tightly than the perfect sheet's face does, so getting away costs more than passing.", "r²SCAN+rVV10": 1.25, "HSE06+D3(BJ)": 1.23, "rev-vdW-DF2": 1.35, "RPBE+D3(0)": 1.33}], "agreement": {"margin": 0.1, "all methods": {"on_each_member's_sign": {"agree": 3, "disagree": 0}, "on_each_pair's_order": {"agree": 3, "disagree": 0}}, "HSE06+D3(BJ) against r²SCAN+rVV10": {"on_each_member's_sign": {"agree": 3, "disagree": 0}, "on_each_pair's_order": {"agree": 3, "disagree": 0}, "mean_difference": 0.0567, "mean_absolute_difference_as_percent_of_the_mean_size": 2.5, "mean_absolute_difference_in_changes_between_members_as_percent_of_their_mean_size": 4.8}, "rev-vdW-DF2 against r²SCAN+rVV10": {"on_each_member's_sign": {"agree": 3, "disagree": 0}, "on_each_pair's_order": {"agree": 3, "disagree": 0}, "mean_difference": -0.0733, "mean_absolute_difference_as_percent_of_the_mean_size": 4.6, "mean_absolute_difference_in_changes_between_members_as_percent_of_their_mean_size": 6.8}, "RPBE+D3(0) against r²SCAN+rVV10": {"on_each_member's_sign": {"agree": 3, "disagree": 0}, "on_each_pair's_order": {"agree": 3, "disagree": 0}, "mean_difference": -0.0967, "mean_absolute_difference_as_percent_of_the_mean_size": 5.0, "mean_absolute_difference_in_changes_between_members_as_percent_of_their_mean_size": 7.0}}}, {"quantity": "the atom's binding energy in the deepest minimum that was found at the opening with the sheet's atoms in their places, from the free atom (positive where it binds), in eV", "methods_and_checks": ["Plane-wave PAW DFT in VASP 6.6.1, on a neutral, free-standing sheet. r²SCAN+rVV10 (in TaS₂ and NbS₂, rev-vdW-DF2) relaxed the minima and paths, which the learned potential PET-MAD-S 1.6 proposed, and the other functionals are single points at its structures. Energies are static, with no zero-point terms. This kind missed its only measured barrier: r²SCAN+rVV10 gives 4.2 eV for H through flat graphene, four times the 1.0 eV that one lab infers for it (Sun et al., arXiv:1912.09220), perhaps of another process. H's binding to graphene is within 3% of a value inferred from its lifetime on graphite, and Si's bond in graphene's vacancy within 4% of its imaged length. Six of seven observed sites or moments are right. The exception is H on h-BN, which is seen on B in a thin film, and here rests unbonded. Nothing is checked for the chalcogenides, or for a barrier at a defect. The search can miss a lower path or minimum. Two random cases that were searched again, harder and from another seed, gave the same within 1 meV, which is too few to say how often. The cell's size is still untested for atoms. The other functionals are at the main one's lattice constant, so part of their spread is strain. In graphene and h-BN, RPBE gains about 0.8 eV for each Å by which the sheet's bonds lengthen in all, which can be most of a low barrier, and rev-vdW-DF2 a third of that. "], "members": [{"member": "no defect", "note": "In r²SCAN+rVV10 a minimum with an atom of the sheet out of its place lies 2.15 eV deeper.", "r²SCAN+rVV10": 0.38, "HSE06+D3(BJ)": 0.52, "rev-vdW-DF2": 0.58, "RPBE+D3(0)": 0.54}, {"member": "one Se vacancy in the upper face", "r²SCAN+rVV10": 4.88, "HSE06+D3(BJ)": 5.34, "rev-vdW-DF2": 5.0, "RPBE+D3(0)": 4.74}, {"member": "two Se vacancies, one in each face and as close as they can be", "r²SCAN+rVV10": 4.62, "HSE06+D3(BJ)": 5.2, "rev-vdW-DF2": 4.61, "RPBE+D3(0)": 4.32}], "agreement": {"margin": 0.1, "all methods": {"on_each_member's_sign": {"agree": 3, "disagree": 0}, "on_each_pair's_order": {"agree": 3, "disagree": 0}}, "HSE06+D3(BJ) against r²SCAN+rVV10": {"on_each_member's_sign": {"agree": 3, "disagree": 0}, "on_each_pair's_order": {"agree": 3, "disagree": 0}, "mean_difference": 0.393, "mean_absolute_difference_as_percent_of_the_mean_size": 11.9, "mean_absolute_difference_in_changes_between_members_as_percent_of_their_mean_size": 9.8}, "rev-vdW-DF2 against r²SCAN+rVV10": {"on_each_member's_sign": {"agree": 3, "disagree": 0}, "on_each_pair's_order": {"agree": 3, "disagree": 0}, "mean_difference": 0.103, "mean_absolute_difference_as_percent_of_the_mean_size": 3.3, "mean_absolute_difference_in_changes_between_members_as_percent_of_their_mean_size": 4.7}, "RPBE+D3(0) against r²SCAN+rVV10": {"on_each_member's_sign": {"agree": 3, "disagree": 0}, "on_each_pair's_order": {"agree": 3, "disagree": 0}, "mean_difference": -0.0933, "mean_absolute_difference_as_percent_of_the_mean_size": 6.1, "mean_absolute_difference_in_changes_between_members_as_percent_of_their_mean_size": 10.2}}}]}